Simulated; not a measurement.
{"formula": "Y4Ag3Al", "space_group": "P4/mmm", "property": "phonon-limited electrical resistivity", "method": {"name": "Harmonic phonons and their coupling to the electrons by linear response in r²SCAN, without spin–orbit coupling, and then the Boltzmann equation, whose result our own script scales to the converged plasma energy", "program": "dft", "known_error": "In our tests it gave 0.35 to 1.6 times the measured resistivities of 37 compounds, and typically 0.85 times."}, "notes": ["The mesh of phonons stands for a supercell 14 Å wide. The electrons' smearing of 0.4 eV, with which the phonons were calculated, can hide a weak charge-density wave. For the sums over the Fermi surface, the phonons and their coupling were interpolated onto a much denser mesh.", "The resistivity that is given without an axis is the inverse of the conductivity's mean over directions, the mean free path is a mean too, and the plasma energy a root mean square.", "In our tests on 20 superconductors, λ in r²SCAN was typically 1.5 times the value inferred from experiment."], "caution": "Some of these results are doubtful; see the notes after them.", "structure": {"cell": {"a": 3.608, "c": 14.619}, "sites": [["Y", "2g", 0, 0, 0.125], ["Y", "2g", 0, 0, 0.3747], ["Ag", "1c", 0.5, 0.5, 0], ["Ag", "2h", 0.5, 0.5, 0.2511], ["Al", "1d", 0.5, 0.5, 0.5]], "relaxed_in": "r²SCAN", "starting_structure": "a calculated one from the Alexandria database"}, "values": {"resistivity_300K_microohm_cm": 42, "resistivity_by_axis_300K_microohm_cm": {"a": 37, "c": 56}, "resistivity_rise_300K_percent_per_K": 0.35, "resistivity_77K_microohm_cm": 8.6, "resistivity_of_8nm_wire_along_best_of_three_axes_300K_microohm_cm": 49, "current_weighted_mean_free_path_300K_nm": 4.3, "drude_lifetime_300K_fs": 8.5, "electronic_thermal_conductivity_by_wiedemann_franz_300K_W_per_m_K": 18, "plasma_energy_eV": 3.7, "plasma_energy_by_axis_eV": {"a": 4.0, "c": 3.2}, "root_mean_square_fermi_speed_1e6_m_per_s": 0.44, "states_of_both_spins_at_fermi_level_per_eV_per_atom": 0.66, "electron_phonon_coupling_lambda": 0.47, "transport_electron_phonon_coupling": 0.51, "phonon_energy_below_which_half_of_the_transport_coupling_lies_meV": 7.9, "phonon_energy_below_which_half_of_the_resistivity_at_77K_lies_meV": 7.0}, "ground_state": {"method": "r²SCAN", "program": "dft", "energy_above_hull_meV_per_atom": 6, "magnetic_order": "none"}, "notes_on_the_results": {"notes": ["In μΩ cm, the resistivity is 1207 times the transport coupling, λ_tr, over the square of the plasma energy in eV, times 0.98 for how fully 300 K excites the phonons, and times 0.95 for the rest: the current favours the states that scatter least, and the bands change within kT of the Fermi level. The rise with temperature and the value at 77 K are by Ziman's formula, which at 77 K lay 10 to 80% above the full Boltzmann equation in our tests.", "The wire is a square one along a, the best of three directions at right angles, whose walls scatter every electron diffusely. Wires in other directions may differ: in our two tests on cubic metals, they gave up to 7% more in NiAl, and about twice as much in ReO₃.", "The mean free path isn't scaled to the converged plasma energy, and its convergence with the mesh for the Fermi surface wasn't checked. With an eighth of the points on the mesh for the Fermi surface, the resistivity comes out 4% lower, and changes by up to 9% along single directions, and the wire's differs by 2%. That is usually mostly the coarser mesh's own error, and no error bar. The full mesh's density of states is within 3% of the converged one. The phonons' own mesh wasn't refined. At q = (0, 0, 0.5), q = (0.5, 0, 0.5) and q = (0.5, 0.5, 0.5) in the reciprocal axes of the cell that is given, where a distortion would double the primitive cell, the phonons are merely interpolated, so an instability there could be missed."]}, "run_times": {"this_property": ["r²SCAN single point, 2 runs (8 atoms): 5 s (50 k-points) and 17 s (484 k-points) on 4 vCPUs (Intel Xeon).", "r²SCAN relaxation (8 atoms, 200 k-points, 4 steps): 27 s on 4 vCPUs (Intel Xeon).", "r²SCAN DFPT electron–phonon coupling with its ground state, Boltzmann resistivity and Eliashberg equations (8 atoms, 128 k-points, 16-point q-mesh, 3,456-point fine k- and q-mesh): 13 min on 60 vCPUs (Intel Xeon).", "Together these used 13 vCPU-hours."]}}